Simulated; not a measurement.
{"formula": "Y3Mg3Pt2Cu", "space_group": "P-62m", "property": "orbital make-up of the electronic states", "method": {"name": "r²SCAN, with Löwdin's projections of the states", "program": "our DFT code", "known_error": "In our tests on 61 crystals, our DFT code and VASP agreed within 0.05 eV on a centre and 1 point on a share nine times in ten, but another choice of orbitals often changes a share by 10 to 60% of itself, and typically moves a centre by 0.1 eV, or by 0.3 for an early metal's d and 0.7 for a metal's p."}, "notes": ["Our DFT code projects the states on free atoms' orbitals, made orthogonal by Löwdin's method, and our own script averages over energy, so counts and shares are approximate.", "A shell's centre is the mean energy of the middle 80% of its filled states, over all its element's atoms, and its marks are the means around their 10% and 90% points. Its count includes its share of the bonds, so a formally empty shell has one too.", "Energies are from the Fermi level, and states are counted down to −12 eV, or −17 for Y 4d. A shell may have gaps between its marks, so its centre is a mean and needn't be a level. Weight in a distant band can pull a mark far out, and the centre too.", "Densities of states are of both spins, and are converged to about 5%, except beside narrow peaks and in dips. Those at the Fermi level are averaged over about 0.1 eV, so beside a steep edge they take in its tail.", "The d shell of Y is wide enough to take in part of the neighbours' states, so its weight in the filled states and at the Fermi level can be too high.", "These states are calculated without spin–orbit coupling, which would split Pt 5d."], "caution": "Some of these results are doubtful; see the notes after them.", "values": {"filled_shells": {"Y 4d": {"electrons_per_atom": 2.3, "centre_eV": -2.25, "lower_mark_eV": -4.5, "upper_mark_eV": -0.2}, "Pt 5d": {"electrons_per_atom": 9.1, "centre_eV": -3.53, "lower_mark_eV": -4.1, "upper_mark_eV": -2.7}, "Cu 3d": {"electrons_per_atom": 9.8, "centre_eV": -3.21, "lower_mark_eV": -3.6, "upper_mark_eV": -3.0}}, "states_at_the_fermi_level_per_eV_per_atom": 0.75, "mean_states_per_eV_per_atom_in_ranges_from_the_fermi_level": {"−1.5 to 0 eV": 0.44, "−0.3 to 0 eV": 0.75, "0 to 0.3 eV": 0.73, "0 to 1.5 eV": 0.56}, "shares_at_the_fermi_level_percent": {"Y 4d": 54, "Pt 5d": 5, "Cu 3d": 1, "the rest": 40}, "states_at_the_fermi_level_per_eV_per_atom_of_its_element": {"Y 4d": 1.22, "Pt 5d": 0.16, "Cu 3d": 0.083}}, "structure": {"cell": {"a": 7.457, "c": 3.956}, "sites": [["Y", "3f", 0.4161, 0, 0], ["Mg", "3g", 0.7569, 0, 0.5], ["Pt", "2d", "1/3", "2/3", 0.5], ["Cu", "1a", 0, 0, 0]], "relaxed_in": "r²SCAN", "starting_structure": "a calculated one from the Open Quantum Materials Database"}, "ground_state": {"method": "r²SCAN", "program": "our DFT code", "energy_above_hull_meV_per_atom": 0, "magnetic_order": "none"}, "notes_on_the_results": {"notes": ["Within 1.5 eV of the Fermi level the density of states, per eV and atom and averaged over about 0.1 eV, is highest (0.78) at +0.05 eV. It stays above half of that from −0.83 to +0.97 eV. Within 1.5 eV of the Fermi level it is lowest (0.22) at −1.05 eV.", "The rest of the states lies in shells that aren't named, such as most elements' outer s, or in no orbital, as between the atoms. At the Fermi level it is so large that the named shells are a poor description. Most metals' empty p shells aren't projected on, so their neighbours' counts and shares take in part of that weight."]}, "run_times": {"this_property": ["Our DFT code, r²SCAN single point with density of states (9 atoms, 324 k-points, 1,700-point k-mesh for the density of states): 23 s on 16 vCPUs (AMD EPYC)."]}}